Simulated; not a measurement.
{"formula": "MgHfRhIn", "space_group": "P4mm", "property": "plasma frequency and Fermi velocity", "method": {"name": "r²SCAN", "program": "The DFT code and BoltzTraP2 26.3.1", "known_error": "In our tests on 28 metals, its plasma frequencies missed the measured ones by 13% in the median and were mostly too high, most of all in the magnets Fe and FeSn, at 1.7 and 2.6 times the measured."}, "notes": ["BoltzTraP2 interpolated the bands from 252 irreducible k-points. The sums over the Fermi surface are at 300 K, without spin–orbit coupling. The plasma frequency is Drude's, unscreened. All electrons are taken to have one mean free path λ, which isn't calculated. Correlations that make electrons heavier are left out.", "These are the figures of the magnetic order that is given, and can change much with that order."], "caution": "The crystal's structure or ground state is in some doubt; see the notes after the results.", "values": {"plasma_frequency_eV": 3.27, "rms_fermi_velocity_1e5_m_per_s": 4.9, "resistivity_times_mean_free_path_1e-16_ohm_m2": 24.7, "lowest_plasma_frequency_eV": 3.19, "highest_plasma_frequency_eV": 3.3, "resistivity_times_mean_free_path_along_best_axis_1e-16_ohm_m2": 23.5, "resistivity_times_mean_free_path_along_worst_axis_1e-16_ohm_m2": 27.7, "spin_polarisation_of_current_percent": -1}, "structure": {"cell": {"a": 3.168, "c": 7.517}, "sites": [["Mg", "1a", 0, 0, 0], ["Hf", "1a", 0, 0, 0.4238], ["Rh", "1b", 0.5, 0.5, 0.2152], ["In", "1b", 0.5, 0.5, 0.7149]], "relaxed_in": "r²SCAN", "starting_structure": "a calculated one from the Alexandria database"}, "ground_state": {"method": "r²SCAN", "program": "dft", "energy_above_hull_meV_per_atom": 45, "magnetic_order": "ferromagnetic", "kind_of_order_is_decided_in_this_method": false}, "notes_on_the_results": {"notes": ["The plasma frequency is 3.30 eV in the ab plane and 3.19 along c, with a root mean square of 3.27.", "The resistivity times λ is 23.5 × 10⁻¹⁶ Ω m² in the ab plane and 27.7 along c, with a harmonic mean of 24.7.", "The mean plasma frequency is 2.30 eV for the majority spin and 2.32 eV for the minority spin, which add in squares. In these sums the two spins have 0.14 and 0.18 states per eV and atom, with root-mean-square velocities of 5.26 and 4.62 × 10⁵ m/s. With one relaxation time, the current's spin polarisation is 1%, in favour of the minority spin.", "The remaining notes are on the crystal's structure and ground state.", "The magnetic order is undecided, since the lowest states are too close to rank with confidence. DFT often gives a metal weak moments that the real one lacks, so this one's may not be real."]}, "run_times": {"this_property": ["r²SCAN single point with band energies, 3 runs (4 atoms, 2,700 k-points, spin-polarised): from 15 s (bands at 105 k-points) to 19 s (bands at 320 k-points) on 16 vCPUs (AMD EPYC), summing to 52 s.", "BoltzTraP2, band interpolation and Boltzmann transport, 2 runs (4 atoms, 7 bands): 13 s (105 irreducible k-points) and 13 s (252 irreducible k-points) on 4 vCPUs (AMD EPYC).", "Together these used 16 vCPU-minutes."]}}